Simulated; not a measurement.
{"formula": "BaAu3Ge", "space_group": "P4/nmm", "property": "Raman spectrum", "method": {"name": "harmonic modes at Γ, from force constants by perturbation theory in r²SCAN", "program": "The DFT code, with our own scripts for the modes and their symmetries", "known_error": "In our tests on 8 metals, half of 23 measured Raman lines were met within 2.1%, but three were 13 to 15% off."}, "notes": ["Only a few kinds of bond are examined in naming a mode's motion, so it may also stretch others.", "The lines' areas aren't calculated.", "The k-points can move a metal's low modes far: in our tests a denser mesh raised one by half in one metal, and made a large imaginary one real in another.", "The values leave out spin–orbit coupling."], "caution": "Some of these results are doubtful; see the notes after them.", "structure": {"origin_choice": 2, "cell": {"a": 6.538, "c": 5.498}, "sites": [["Ba", "2a", 0.75, 0.25, 0], ["Au", "2c", 0.25, 0.25, 0.1764], ["Au", "4e", 0, 0, 0.5], ["Ge", "2c", 0.25, 0.25, 0.7145]], "relaxed_in": "r²SCAN", "starting_structure": "a calculated one from the Materials Cloud three-dimensional crystals database, as copied in the data set Massive Atomic Diversity"}, "values": {"lines_allowed_by_symmetry": 6, "strongest_line_cm-1": null, "strongest_line_percent_of_area": null, "strongest_line_efficiency_1e-9_per_cm_per_sr": null, "total_efficiency_1e-9_per_cm_per_sr": null, "lines": [{"frequency_cm-1": 53, "symmetry": "Eg", "kinetic_energy_and_motion": "Au 81%, Ba 18%"}, {"frequency_cm-1": 73, "symmetry": "A1g", "kinetic_energy_and_motion": "Au 86%"}, {"frequency_cm-1": 76, "symmetry": "B1g", "kinetic_energy_and_motion": "Ba 100%"}, {"frequency_cm-1": 95, "symmetry": "Eg", "kinetic_energy_and_motion": "Ba 78%, Au 18%"}, {"frequency_cm-1": 165, "symmetry": "Eg", "kinetic_energy_and_motion": "Ge 96%; stretches Au–Ge"}, {"frequency_cm-1": 197, "symmetry": "A1g", "kinetic_energy_and_motion": "Ge 86%; stretches Au–Ge"}], "optical_modes_by_where_symmetry_allows_them": {"Raman": "2A1g + B1g + 3Eg", "infrared": "4A2u + 5Eu", "neither Raman nor infrared": "A1u + 2B1u + B2u"}}, "ground_state": {"method": "r²SCAN", "program": "dft", "energy_above_hull_meV_per_atom": 0, "magnetic_order": "none"}, "notes_on_the_results": {"notes": ["In r²SCAN the crystal has no gap, so any laser would be in resonance.", "The lowest frequency is too near zero to tell whether the crystal would distort, since for such a vibration a real one under 20 cm⁻¹ can't be told from an imaginary one.", "Its harmonic spectrum, by frozen waves, has a mode of 7i cm⁻¹ at Z, so the crystal may distort at 0 K, and all of this is for the undistorted structure."]}, "run_times": {"this_property": ["r²SCAN DFPT Γ-point phonons with their ground state (10 atoms, 384 k-points): 14 min on 16 vCPUs (AMD EPYC)."]}}